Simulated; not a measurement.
{"formula": "Sr2Pd6As3", "space_group": "P-62m", "property": "electric field gradients and quadrupole couplings", "method": {"name": "r²SCAN", "program": "dft", "known_error": "In our tests on 74 crystals, 83 quadrupole couplings of various elements lay typically 10% from the measured ones, and within 25% four times in five, though small ones can be far off."}, "notes": ["The gradients are for atoms at rest. Vzz is the tensor's principal value of largest size. A coupling is the size of eQVzz/h, for the isotope's tabulated quadrupole moment Q (Stone, IAEA, INDC(NDS)-0833, 2021). A site's number counts its element's sites in the structure's order."], "caution": "Some of these results are doubtful; see the notes after them.", "values": {"sites": {"Sr": {"Vzz_1e21_V_per_m2": 1.9, "asymmetry": 0.0, "isotope": "87Sr", "quadrupole_coupling_size_MHz": 14.0, "highest_NQR_line_MHz": 2.34}, "Pd1": {"Vzz_1e21_V_per_m2": null}, "Pd2": {"Vzz_1e21_V_per_m2": null}, "As": {"Vzz_1e21_V_per_m2": -3.21, "asymmetry": 0.12, "Vzz_axis": "at right angles to c", "isotope": "75As", "quadrupole_coupling_size_MHz": 24.2, "highest_NQR_line_MHz": 12.1}}}, "structure": {"cell": {"a": 7.489, "c": 4.403}, "sites": [["Sr", "2c", "1/3", "2/3", 0], ["Pd", "3f", 0.2083, 0, 0], ["Pd", "3g", 0.7064, 0, 0.5], ["As", "3g", 0.3653, 0, 0.5]], "relaxed_in": "r²SCAN", "starting_structure": "a calculated one from the Alexandria database"}, "ground_state": {"method": "r²SCAN", "program": "dft", "energy_above_hull_meV_per_atom": 11, "magnetic_order": "none"}, "notes_on_the_results": {"notes": ["In 10²¹ V/m², Vzz comes out as +5.78 (asymmetry 0.48) at Pd1 and +0.84 (asymmetry 0.78) at Pd2. That isn't given as a value, since it's what is left of large parts that cancel, on which our codes have disagreed.", "Among the atoms of As, Vzz lies along 3 different directions.", "By Löwdin's projections, As's p orbital along the axis of Vzz holds 1.25 electrons, and the two across it 1.20 each on average. These counts move charge from anions to cations, so they compare only between sites with like neighbours, and to about 0.03 electron. In our tests an imbalance of under 0.2 electron followed the gradient poorly.", "At Sr, a coarser mesh of k-points may change the gradient by up to a quarter, or by 0.04 × 10²¹ V/m² where it is small."]}, "run_times": {"this_property": ["r²SCAN single point with electric field gradients (11 atoms, 1,215 k-points): 21 s on 16 vCPUs (AMD EPYC).", "r²SCAN single point with electric field gradients (11 atoms, 539 k-points): 22 s on 4 vCPUs (AMD EPYC).", "r²SCAN single point (11 atoms, 539 k-points): 37 s on 4 vCPUs (AMD EPYC).", "Together these used 9.5 vCPU-minutes."]}}